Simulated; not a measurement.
{"formula": "NbAu2", "space_group": "P6/mmm", "property": "relaxed structure and ground state", "method": {"name": "revPBE", "program": "dft", "in_general": "The crystal is relaxed with density functional theory in a plane-wave PAW code, using revPBE, a GGA functional, with spin. DFT starts from a learned potential's guess (PET-MAD or PET-OMat) where that lies near the starting structure, and from the starting structure too where the guess goes far. A few collinear magnetic orders are tried wherever a moment survives, and the relaxation keeps the starting symmetry unless such an order lowers it. All this is at 0 K, for perfectly ordered crystals, without zero-point energy, spin–orbit coupling, a Hubbard U or long-range dispersion forces."}, "structure": {"cell": {"a": 4.712, "c": 2.776}, "sites": [["Nb", "1a", 0, 0, 0], ["Au", "2d", "1/3", "2/3", 0.5]], "relaxed_in": "revPBE", "starting_structure": "a measured one from the Crystallography Open Database", "before_relaxation": {"space_group": "P6/mmm", "cell": {"a": 4.61, "c": 2.72}, "sites": [["Nb", "1a", 0, 0, 0], ["Au", "2d", "1/3", "2/3", 0.5]]}}, "values": {"volume_Å3_per_atom": 17.79, "density_g_per_cm3": 15.14, "formation_energy_eV_per_atom": -0.135, "band_gap_eV": 0.0, "magnetic_order": "none"}, "measured": ["Measured at an unlisted temperature: a = 4.610 Å and c = 2.720 Å (Naturwissenschaften 47, 512, 1960; COD 1510446). The relaxed volume is 6.6% larger."], "notes_on_the_results": {"notes": ["Relaxed NbAu₂: space group P6/mmm, 3 atoms in the primitive cell, 17.79 Å³ per atom, 15.14 g/cm³", "Neighbours: Nb has 2 Nb at 2.78 Å (180° apart) and 12 Au at 3.05 Å. Au has 5 Au (3 at 2.72 and 2 at 2.78 Å) and 6 Nb at 3.05 Å.", "Formation energy: −0.135 eV per atom, from bcc Nb (space group Im-3m) and fcc Au (space group Fm-3m).", "Magnetism: no moments. No lower state came from starting with parallel spins. The first, coarse run had moments, which died in the relaxation.", "Band gap (revPBE): none, so it is a metal. The density of states at the Fermi level, averaged over about 0.1 eV, is 0.31 per eV per atom."]}, "run_times": {"this_calculation": ["revPBE single point, 4 runs (3 atoms): from 3 s (832 k-points, light settings) to 4 s (832 k-points, spin-polarised, light settings) on 4 vCPUs (AMD EPYC), summing to 15 s.", "revPBE relaxation, 3 runs (3 atoms, 5 steps): from 8 s to 20 s (both of those: 896 k-points, spin-polarised) on 4 vCPUs, summing to 39 s.", "revPBE single point with band energies (3 atoms, 1,134 k-points, bands at 320 k-points): 6 s on 4 vCPUs (AMD EPYC).", "Together these used 4.0 vCPU-minutes."]}}